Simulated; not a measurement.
{"formula": "KZn(CO3)F", "space_group": "P-6c2", "property": "Raman spectrum", "method": {"name": "harmonic modes at Γ, from force constants, Born charges and Raman tensors by perturbation theory in r²SCAN, with Placzek's formula for a powder's areas at 532 nm and 300 K, off resonance", "program": "The DFT code, with our own scripts for the modes, their symmetries and their areas", "known_error": "In our tests on 40 insulators, half of 110 measured Raman lines were met within 1.4%, and nine in ten within 7%; the line of largest area was the one that is measured strongest in 8 of 10 crystals (whose spectra we took from memory), and no efficiency was set against a measured one."}, "notes": ["Strongest means of largest area. Widths aren't calculated, and a narrow line may stand taller.", "Only a few kinds of bond are examined in naming a mode's motion, so it may also stretch others.", "Stability away from Γ wasn't calculated.", "The remaining notes are on the crystal's structure and ground state.", "The gap in r²SCAN is typically 20 to 30% too narrow, by our tests."], "structure": {"cell": {"a": 5.003, "c": 8.368}, "sites": [["K", "2a", 0, 0, 0], ["Zn", "2d", "1/3", "2/3", 0.25], ["C", "2f", "2/3", "1/3", 0.25], ["O", "6k", 0.3971, 0.0918, 0.25], ["F", "2c", "1/3", "2/3", 0]], "relaxed_in": "r²SCAN", "starting_structure": "a measured one from the Crystallography Open Database"}, "values": {"lines_allowed_by_symmetry": 15, "strongest_line_cm-1": 333, "strongest_line_percent_of_area": 34, "strongest_line_efficiency_1e-9_per_cm_per_sr": 32, "total_efficiency_1e-9_per_cm_per_sr": 95, "lines": [{"frequency_cm-1": 91, "symmetry": "E′", "area_percent_of_strongest": "<1", "kinetic_energy_and_motion": "Zn 56%, O 35%"}, {"frequency_cm-1": 99, "symmetry": "E″", "area_percent_of_strongest": 41, "kinetic_energy_and_motion": "F 52%, O 26%, K 22%"}, {"frequency_cm-1": 111, "symmetry": "E″", "area_percent_of_strongest": 26, "kinetic_energy_and_motion": "K 69%, O 16%"}, {"frequency_cm-1": 137, "symmetry": "E′", "area_percent_of_strongest": "<1", "kinetic_energy_and_motion": "K 77%"}, {"frequency_cm-1": 173, "symmetry": "E′", "area_percent_of_strongest": 7, "kinetic_energy_and_motion": "F 80%"}, {"frequency_cm-1": 213, "symmetry": "E″", "area_percent_of_strongest": 17, "kinetic_energy_and_motion": "O 91%; turns CO₃ groups"}, {"frequency_cm-1": 242, "symmetry": "E″", "area_percent_of_strongest": 33, "kinetic_energy_and_motion": "O 67%, F 33%; turns CO₃ groups"}, {"frequency_cm-1": 283, "symmetry": "E′", "area_percent_of_strongest": "<1", "kinetic_energy_and_motion": "O 45%, Zn 44%; shifts CO₃ groups"}, {"frequency_cm-1": 284, "symmetry": "E′", "area_percent_of_strongest": "<1", "kinetic_energy_and_motion": "O 46%, Zn 42%; shifts CO₃ groups"}, {"frequency_cm-1": 333, "symmetry": "A1′", "area_percent_of_strongest": 100, "kinetic_energy_and_motion": "O 100%; turns CO₃ groups"}, {"frequency_cm-1": 747, "symmetry": "E′", "area_percent_of_strongest": "<1", "kinetic_energy_and_motion": "O 92%; bends CO₃ groups"}, {"frequency_cm-1": 748, "symmetry": "E′", "area_percent_of_strongest": 1, "kinetic_energy_and_motion": "O 92%; bends CO₃ groups"}, {"frequency_cm-1": 1104, "symmetry": "A1′", "area_percent_of_strongest": 64, "kinetic_energy_and_motion": "O 100%; stretches C–O symmetrically"}, {"frequency_cm-1": 1446, "symmetry": "E′", "area_percent_of_strongest": 5, "kinetic_energy_and_motion": "C 73%, O 27%; stretches C–O antisymmetrically"}, {"frequency_cm-1": 1451, "symmetry": "E′", "area_percent_of_strongest": "<1", "kinetic_energy_and_motion": "C 73%, O 27%; stretches C–O antisymmetrically"}], "optical_modes_by_where_symmetry_allows_them": {"Raman": "2A1′ + 4E″", "infrared": "4A2″", "Raman and infrared": "9E′", "neither Raman nor infrared": "3A1″ + 4A2′"}, "mean_electronic_permittivity": 2.47}, "ground_state": {"method": "r²SCAN", "program": "dft", "energy_above_hull_meV_per_atom": 0, "magnetic_order": "none"}, "notes_on_the_results": {"notes": ["In the vibration at 333 cm⁻¹, with the largest move of an atom taken as 0.1 Å, the first-order changes of length include +0.08 Å for Zn–O (1.99 Å long) and −0.05 Å for K–O (2.76 Å long).", "Polar modes are given at their transverse frequencies, with only the Raman area that is scattered within about 15 cm⁻¹ of those. Their longitudinal and oblique waves scatter at other frequencies, up to 1553 cm⁻¹, and are left out of the lines, the total and the shares."]}, "run_times": {"this_property": ["r²SCAN DFPT Γ-point phonons, permittivity and Born charges with their ground state (14 atoms, 75 k-points, further k-points of its own for the field's response): 24 s on 16 vCPUs (AMD EPYC).", "r²SCAN DFPT Raman tensors and χ⁽²⁾ with their ground state (14 atoms, 18 k-points, 75-point k-mesh for the density and further k-points of its own for the field's response): 22 s on 16 vCPUs (AMD EPYC).", "Together these used 12 vCPU-minutes."]}}